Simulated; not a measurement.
{"material": "amorphous Si₆₆Al₃₄ oxynitride with 65% N", "nominal_atomic_percent": {"Al": 14.28, "N": 37.7, "O": 20.3, "Si": 27.72}, "how_its_cells_were_made": "The learned potential PET-MAD-S 1.6 cooled 6 melts of about 100 atoms (starting temperature 3800 to 4300 K) at 83 to 95 K/ps, with its pressure corrected to DFT's, to 45% of their starting temperature, and then to 300 K in a few ps. VASP, in r²SCAN+rVV10 without spin, then relaxed each glass's atoms and volume at 0 K. Springs kept the hot anions from pairing. So fast a quench leaves more disorder than a real glass has, and the composition may really crystallise or unmix.", "cell": "Number 5 of 6. One cell's values scatter about the glass's.", "atoms_in_the_cell": {"Al": 14, "N": 38, "O": 20, "Si": 28}, "structure": {"method": "A learned potential's quench, last relaxed in r²SCAN+rVV10 by our DFT code.", "cubic_cell_side_angstrom": 10.355, "positions_angstrom": {"Al": [[4.36, 3.71, 2.11], [1.24, 6.16, 3.44], [2.81, 8.51, 2.81], [5.39, 8.62, 7.71], [6.7, 5.64, 3.44], [5.21, 6.98, 1.18], [7.61, 2.23, 3.44], [5.0, 1.03, 8.45], [4.1, 9.77, 0.23], [0.13, 4.08, 9.54], [0.35, 6.87, 7.93], [3.89, 3.23, 7.71], [2.45, 9.4, 8.62], [4.9, 0.59, 5.24]], "N": [[4.99, 5.66, 2.54], [1.02, 2.47, 9.39], [7.33, 8.88, 8.18], [9.89, 8.24, 7.03], [9.35, 2.36, 4.14], [7.54, 4.08, 3.62], [7.5, 6.26, 7.15], [2.44, 7.42, 9.34], [2.87, 2.44, 1.5], [10.23, 4.99, 3.1], [4.86, 6.78, 7.65], [5.2, 0.49, 1.17], [7.69, 8.28, 5.26], [1.49, 9.77, 2.64], [5.66, 3.27, 0.86], [0.79, 5.49, 0.37], [1.09, 0.07, 7.9], [4.11, 2.96, 3.77], [9.08, 9.37, 2.88], [4.9, 1.81, 6.76], [0.78, 7.74, 4.33], [3.96, 0.24, 3.61], [5.23, 9.35, 6.05], [2.67, 3.66, 6.39], [1.8, 6.51, 6.61], [4.32, 9.66, 8.75], [2.68, 5.2, 4.12], [5.66, 6.51, 4.94], [4.21, 8.52, 1.59], [3.46, 7.7, 4.32], [2.33, 0.08, 0.02], [8.26, 9.56, 0.09], [1.79, 2.19, 4.27], [6.57, 1.23, 9.37], [6.25, 9.0, 3.39], [7.63, 1.35, 1.82], [0.17, 10.33, 5.13], [9.05, 6.84, 9.23]], "O": [[7.11, 5.11, 9.82], [0.61, 5.04, 8.07], [10.31, 2.31, 6.78], [10.19, 0.63, 1.02], [3.61, 2.05, 9.11], [0.57, 8.43, 0.44], [3.04, 4.87, 8.48], [2.16, 8.96, 6.42], [5.35, 3.88, 8.48], [9.05, 0.99, 8.48], [6.57, 7.53, 0.22], [5.67, 4.3, 6.06], [9.37, 3.72, 0.61], [9.45, 4.54, 5.68], [7.65, 2.71, 6.64], [7.81, 6.88, 2.9], [6.37, 1.71, 4.7], [8.88, 4.1, 8.32], [4.59, 5.75, 10.23], [2.03, 7.0, 1.99]], "Si": [[4.11, 6.17, 3.98], [6.16, 2.73, 6.02], [9.05, 3.44, 6.8], [5.71, 4.36, 9.95], [7.8, 0.11, 9.05], [1.47, 7.04, 0.42], [0.25, 1.42, 8.3], [8.72, 0.07, 1.51], [6.32, 1.65, 0.7], [8.21, 7.95, 6.84], [7.88, 8.04, 9.78], [10.14, 4.78, 1.48], [3.06, 1.69, 3.11], [7.88, 8.37, 3.54], [1.99, 4.98, 7.15], [5.93, 8.33, 4.96], [5.9, 5.87, 6.55], [3.74, 6.32, 8.84], [9.16, 4.08, 4.1], [5.07, 9.84, 2.51], [2.41, 1.86, 10.29], [1.04, 9.91, 1.03], [2.15, 7.64, 5.43], [2.8, 3.57, 4.69], [8.08, 5.59, 8.63], [0.58, 9.51, 6.58], [0.3, 1.64, 4.86], [0.26, 9.27, 3.72]]}}, "density": {"method": "The volume that VASP's r²SCAN+rVV10 gave after the learned potential's quench.", "known_error": "It was 4% from the measured density (root mean square) in 45 oxide glasses and dense films.", "g_per_cm3": 3.02}, "thermal_conductivity": {"method": "Calculated by the harmonic theory of Allen and Feldman, in r²SCAN+rVV10 without spin, by our plane-wave PAW DFT code. That relaxed the cell's atoms again at its volume, to 0.003 eV/Å, and found its force constants by perturbation theory, at 500 eV and Γ. They were interpolated to 4×4×4 wavevectors, with the long-ranged forces of the Born charges. A mode's diffusivity sums its couplings to the others by the heat flux, and we gave that sum's delta function a Gaussian's standard deviation of 1.7 meV, which is four spacings of the lower half of the modes. The modes have Bose–Einstein statistics, and the structure is frozen at every temperature. Anharmonicity, the long free paths of sound waves, any electrons' heat and a film's interfaces are left out.", "known_error": "It usually reads low, and it failed its check on films. For about 55 bulk oxide glasses at room temperature, it gave a median 0.8 of the measured value, and 0.65 to 1.1 for eight in ten. About a quarter of those were measured as diffusivities, which we multiplied by our own heat capacities. For 19 oxide and nitride films the median was 0.8 too, but that range was 0.5 to 1.6, and it predicted the changes between one laboratory's films no better than assuming none. In–Zn and In–Ga–Zn oxides read 0.45 to 0.75, and no oxide of Hf or Zr could be checked. Other temperatures are nearly unchecked, and the cold values can be much lower still, as Si₃N₄'s was at 100 K.", "cautions": ["Some of these results are doubtful; see the notes after them."], "at_300_k_w_per_m_k": 1.33, "along_x_y_and_z_at_300_k_w_per_m_k": [1.23, 1.35, 1.4], "by_temperature_w_per_m_k": {"100 K": 0.485, "150 K": 0.786, "200 K": 1.02, "250 K": 1.2, "300 K": 1.33, "400 K": 1.5, "500 K": 1.61, "600 K": 1.67}, "notes_on_the_results": {"cautions": ["In this cell, halving or doubling the Gaussian changes the value at 100 K by 13%."]}}, "dielectric_response": {"method": "Perturbation theory in r²SCAN+rVV10 by our DFT code, on a shifted 2×2×2 mesh, with the ions' part from the harmonic modes at Γ. One soft mode can dominate that part in a cell.", "known_error": "These weren't themselves checked against measurements. In 356 oxide cells both constants were a median 2% above those of a method in VASP, whose static constant erred by about 25% against measured oxides. That one was 1.6 to 1.8 times too high for five of nine films with much La or Zr, and only 0.4 to 0.6 of the four highest measured constants, those of Nb₂O₅, SrTa₂O₆, LaLuO₃ and a bismuth borate.", "electronic_dielectric_constant": 3.64, "static_dielectric_constant": 8.63, "mean_born_charges_e": {"Al": 2.78, "N": -2.35, "O": -1.99, "Si": 3.23}}, "run_times": ["r²SCAN+rVV10 relaxation, perturbation theory with a field and Allen–Feldman sums in our DFT code (100 atoms): 321 s on 16 vCPUs (AMD EPYC)."]}